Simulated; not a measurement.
{"formula": "W2MoSe2S4", "space_group": "P3m1", "property": "lattice thermal conductivity", "of": {"temperature_K": 300}, "method": {"name": "harmonic phonons by finite displacements in r²SCAN+rVV10", "program": "Our DFT code for the forces and phonopy 4.13 for the interpolation, with our own scripts for the force constants and sums", "known_error": "In our tests of r²SCAN, 11 of 136 crystals with a measured structure had an imaginary mode, and in 7 crystals whose lowest mode was at 20i to 73i cm⁻¹, VASP's lay within 9 cm⁻¹ of it."}, "notes": ["The values leave out spin–orbit coupling."], "caution": "Some of these results are doubtful; see the notes after them.", "structure": {"cell": {"a": 3.21, "c": 19.653}, "sites": [["W", "1a", 0, 0, 0], ["W", "1b", "1/3", "2/3", 0.3163], ["Mo", "1a", 0, 0, 0.6433], ["Se", "1b", "1/3", "2/3", 0.5572], ["Se", "1b", "1/3", "2/3", 0.7293], ["S", "1a", 0, 0, 0.2375], ["S", "1a", 0, 0, 0.3951], ["S", "1b", "1/3", "2/3", 0.0788], ["S", "1b", "1/3", "2/3", 0.9212]], "relaxed_in": "r²SCAN+rVV10", "starting_structure": "a calculated one from the Alexandria database"}, "values": {"conductivity_W_per_m_K": null}, "ground_state": {"method": "r²SCAN+rVV10", "program": "our DFT code", "energy_above_hull_meV_per_atom": 20, "magnetic_order": "none"}, "notes_on_the_results": {"notes": ["No conductivity was calculated, since the Boltzmann equation needs every phonon to be real.", "There are imaginary modes at 1 of the 8 wavevectors that were calculated. The lowest calculated mode is 10i cm⁻¹ at A. It has 45% of its kinetic energy on W, 24% on Se, 16% on S and 15% on Mo, and moves the atoms mostly perpendicular to c. So the crystal would probably distort at 0 K, unless zero-point motion prevents it. Heat can make such a structure stable, which harmonic phonons can't show.", "The remaining notes are on the crystal's structure and ground state.", "At its size, the gap in r²SCAN+rVV10 is typically 20 to 40% too narrow, by our tests, and can be under half the real one."]}, "run_times": {"this_property": ["Our DFT code, r²SCAN+rVV10 single point (9 atoms, 216 k-points): 35 s on 4 vCPUs (Intel Xeon).", "Our DFT code, r²SCAN+rVV10 single point, 106 runs: from 10 s (9 atoms, 216 k-points) to 4.2 min (54 atoms, 36 k-points) on 16 vCPUs, summing to 1.8 h.", "Our DFT code, r²SCAN DFPT permittivity and Born charges with their ground state (9 atoms, 200 k-points, further k-points of its own for the field's response): 23 s on 16 vCPUs (Intel Xeon).", "phonopy, phonon spectrum and thermal properties from given force constants (9 atoms): 3 s on 4 vCPUs (AMD EPYC).", "phonopy, phonon density of states from given force constants (9 atoms): 2 s on 4 vCPUs (AMD EPYC).", "Together these used 29 vCPU-hours."]}}